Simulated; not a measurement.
{"formula": "Ba3Sr3Ag4", "space_group": "Amm2", "property": "relaxed structure and formation energy", "method": {"name": "r²SCAN", "program": "dft", "known_error": "On alloys and other crystals with few anions or none in our tests, it missed measured formation enthalpies by 0.05 eV per atom and volumes by 1.5% on average. Its competing phases and elements may have used any of our builds. Put on one zero, their energies agreed within 0.13 meV per atom in nine of ten, but about one magnetic run in fifty ended in another state."}, "notes": ["A learned potential took the relaxation's first steps, and DFT finished it. No distortion of lower symmetry was looked for, except any that an order of spins or orbitals brings, so the crystal may be unstable against one.", "The hull is built from a list of measured and predicted phases of these elements, in the same method. Most of those were relaxed by a learned potential and then loosely by DFT, which in a few left the potential's cell as it was.", "In our tests the cohesive energies of 22 transition metals missed by 0.4 eV per atom on average, and a compound carries its elements' errors in proportion.", "The states at the Fermi level are averaged over about 0.1 eV.", "A label such as Ba1 counts that element's sites, in the structure's order.", "The formation energy is relative to bcc Ba, fcc Sr (ferromagnetic in r²SCAN, unlike the real metal; the moments lower that metal by about 8 meV per Sr atom) and fcc Ag.", "Our list of phases has no other structure of this formula, so none was compared."], "structure": {"cell": {"a": 4.814, "b": 12.487, "c": 12.499}, "sites": [["Ba", "2a", 0, 0, 0], ["Ba", "4d", 0, 0.1683, 0.3364], ["Sr", "2a", 0, 0, 0.666], ["Sr", "4e", 0.5, 0.2473, 0.5868], ["Ag", "2b", 0.5, 0, 0.2173], ["Ag", "2b", 0.5, 0, 0.4597], ["Ag", "4e", 0.5, 0.1168, 0.8301]], "relaxed_in": "r²SCAN", "before_relaxation": {"source": "a calculated one from the Alexandria database", "space_group": "Amm2", "cell": {"a": 4.838, "b": 12.561, "c": 12.532}, "sites": [["Ba", "2a", 0, 0, 0], ["Ba", "4d", 0, 0.1682, 0.3358], ["Sr", "2a", 0, 0, 0.6658], ["Sr", "4e", 0.5, 0.248, 0.5858], ["Ag", "2b", 0.5, 0, 0.2137], ["Ag", "2b", 0.5, 0, 0.463], ["Ag", "4e", 0.5, 0.119, 0.8292]]}}, "values": {"formation_energy_eV_per_atom": -0.219, "energy_above_hull_meV_per_atom": 11, "cohesive_energy_eV_per_atom": 2.52, "band_gap_eV": 0.0, "states_at_fermi_level_per_eV_per_atom": 0.69, "unenhanced_sommerfeld_coefficient_mJ_per_K2_per_mol_of_atoms": 1.63, "density_g_per_cm3": 4.89, "volume_Å3_per_atom": 37.57, "magnetic_order": "none", "dimensions_of_bonding": 3, "is_polar": true, "nearest_neighbours_Å": {"Ag–Ag": 2.92, "Sr–Ag": 3.45, "Ba–Ag": 3.52}, "neighbours": {"Ba1": "6 Ag (4 at 3.53 and 2 at 3.63 Å) and 5 Sr (4 at 4.11 and 1 at 4.18 Å)", "Ba2": "6 Ag (2 at 3.52, 2 at 3.55 and 2 at 3.61 Å) and 4 Sr (2 at 4.07 and 2 at 4.08 Å)", "Sr1": "6 Ag (4 at 3.48 and 2 at 3.53 Å) and 4 Sr at 4.04 Å", "Sr2": "4 Ag at 3.45 to 3.63 Å, 2 Sr at 4.04 Å and 6 Ba (2 at 4.07, 2 at 4.08 and 2 at 4.11 Å) [distorted cuboctahedron]", "Ag1": "1 Ag at 3.03 Å, 6 Ba (4 at 3.52 and 2 at 3.63 Å) and 2 Sr at 3.55 Å", "Ag2 and Ag3": "1 Ag at 2.92 to 3.03 Å, 4 Sr at 3.45 to 3.63 Å and 4 Ba at 3.53 to 3.61 Å"}, "lowest_mixture_of_other_formulas": [{"formula": "SrAg", "space_group": "Pnma", "share_of_atoms": 0.547, "formation_energy_eV_per_atom": -0.289, "structure_is_from": "the Materials Project"}, {"formula": "BaAg", "space_group": "Pnma", "share_of_atoms": 0.253, "formation_energy_eV_per_atom": -0.267, "structure_is_from": "the Materials Project"}, {"formula": "Ba13Sr2", "space_group": "P-1", "share_of_atoms": 0.2, "formation_energy_eV_per_atom": -0.022, "structure_is_from": "Alexandria"}], "energy_above_that_mixture_meV_per_atom": 11}, "notes_on_the_results": {"notes": ["The relaxed crystal is itself among the listed phases, one from Alexandria.", "No lower state came from starting with parallel spins."]}, "run_times": {"relaxation_and_ground_state": ["The learned potential PET-MAD, first guess at the structure, which DFT may not use (10 atoms): 12 s on 4 vCPUs (AMD EPYC).", "r²SCAN single point, 4 runs (10 atoms): from 14 s (80 k-points, light settings) to 45 s (24 k-points, spin-polarised) on 4 vCPUs (AMD EPYC), summing to 2.1 min.", "r²SCAN relaxation, 2 runs (10 atoms): 12 s (108 k-points, 5 steps) and 23 s (224 k-points, 3 steps) on 16 vCPUs (AMD EPYC).", "r²SCAN single point with band energies (10 atoms, 128 k-points, bands at 121 k-points): 18 s on 16 vCPUs (AMD EPYC).", "Together these used 23 vCPU-minutes."]}}